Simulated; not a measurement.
{"formula": "C12H12I3N2Sb", "space_group": "P-1", "property": "band gap under pressure", "method": {"name": "r²SCAN+rVV10, from cells of slightly less and more volume with the shape and atoms relaxed, at 0 K", "program": "dft", "known_error": "In our tests of r²SCAN on nine mostly stiff crystals without moments, the gap's dE/d ln V was on average 1.0 eV from the measured one and its dE/dP 7 meV per GPa, though a soft crystal's error per GPa can be many times that."}, "notes": ["Its molecules, chains or layers are only weakly bound to one another, so the modulus, and any slope per GPa, is rough.", "The slopes leave out spin–orbit coupling, which can change them.", "The remaining notes are on the crystal's structure and ground state.", "The gap in r²SCAN+rVV10 is typically 20 to 30% too narrow, by our tests.", "With spin–orbit coupling a gap in r²SCAN+rVV10 is usually too narrow, so it needn't be nearer the real one than the gap without."], "caution": "The crystal's structure or ground state is in some doubt; see the notes after the results.", "structure": {"cell": {"a": 9.054, "b": 9.932, "c": 10.985, "alpha": 63.76, "beta": 73.96, "gamma": 85.38}, "sites": [["N", "2i", 0.122, 0.1317, 0.1912], ["N", "2i", 0.2636, 0.2492, 0.7146], ["H", "2i", 0.028, 0.6964, 0.8542], ["H", "2i", 0.099, 0.4075, 0.7021], ["H", "2i", 0.153, 0.4934, 0.1253], ["H", "2i", 0.2861, 0.9738, 0.2324], ["H", "2i", 0.2762, 0.6025, 0.677], ["H", "2i", 0.3007, 0.4533, 0.3611], ["H", "2i", 0.3657, 0.7121, 0.3017], ["H", "2i", 0.4243, 0.5571, 0.1012], ["H", "2i", 0.4417, 0.1055, 0.7225], ["H", "2i", 0.4393, 0.3147, 0.3908], ["H", "2i", 0.4404, 0.5851, 0.867], ["H", "2i", 0.48, 0.1493, 0.2165], ["C", "2i", 0.0861, 0.2746, 0.1601], ["C", "2i", 0.1872, 0.3792, 0.1491], ["C", "2i", 0.2183, 0.3853, 0.7023], ["C", "2i", 0.2617, 0.09, 0.2088], ["C", "2i", 0.3177, 0.493, 0.6885], ["C", "2i", 0.3315, 0.3358, 0.1716], ["C", "2i", 0.3687, 0.1881, 0.1997], ["C", "2i", 0.4102, 0.2165, 0.7135], ["C", "2i", 0.4193, 0.4296, 0.3203], ["C", "2i", 0.4412, 0.4411, 0.1713], ["C", "2i", 0.4708, 0.4604, 0.6873], ["C", "2i", 0.4838, 0.6817, 0.2999], ["Sb", "2i", 0.0675, 0.0565, 0.7697], ["I", "2i", 0.0319, 0.7289, 0.4655], ["I", "2i", 0.1985, 0.8299, 0.0312], ["I", "2i", 0.2866, 0.9445, 0.6008]], "relaxed_in": "r²SCAN+rVV10", "starting_structure": "a measured one from the Crystallography Open Database"}, "values": {"gap_slope_with_pressure_meV_per_GPa": -238, "gap_slope_with_log_volume_eV": 2.0, "least_direct_gap_slope_with_log_volume_eV": 2.0, "hydrostatic_bulk_modulus_GPa": 8.4}, "ground_state": {"method": "r²SCAN+rVV10", "program": "dft", "energy_above_hull_meV_per_atom": 182, "band_gap_eV": 2.34, "band_gap_with_spin_orbit_eV": 2.23, "magnetic_order": "none"}, "notes_on_the_results": {"notes": ["With 2% less and more volume (steps of 0.02 in ln V), and the shape and atoms relaxed, the pressure changes by +0.18 and −0.16 GPa, which is a bulk modulus of 8.4 GPa. Each 1% of volume changes a by 0.17%, b by 0.30% and c by 0.52%, and the angles too.", "The r²SCAN+rVV10 gap changes by −41 meV when squeezed and by +39 meV when stretched, so dE/d ln V is 2.00 eV and dE/dP is −237.9 meV per GPa.", "The gap stays direct, so the least direct gap has nearly the same slope.", "The remaining notes are on the crystal's structure and ground state.", "The ground state's band edges weren't searched for again with spin–orbit coupling, so its gap with that may be too wide."]}, "run_times": {"this_property": ["r²SCAN+rVV10 relaxation in a fixed cell, 11 runs (60 atoms, 48 k-points): from 51 s (1 step) to 4.2 min (9 steps) on 16 vCPUs (Intel Xeon), summing to 29 min.", "r²SCAN+rVV10 single point with band energies, 3 runs (60 atoms, 12 k-points, bands at 65 k-points): 63 to 87 s each on 16 vCPUs (Intel Xeon), summing to 3.6 min.", "Together these used 8.8 vCPU-hours."]}}